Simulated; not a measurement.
{"material": "amorphous SiO₂/largely crystalline HfO₂ with an oxide layer of 75% Ba and 25% Yb", "family": "dipole layers between amorphous silica and largely crystalline hafnia", "design": {"dopant": "Yb", "codopant": "Ba", "share": 75}, "added_cations_1e14_per_cm2": {"Ba": 5.44, "Yb": 1.81}, "method": "Learned potentials made this structure. NEP89 quenched the two films, and PET-MAD relaxed them, and then, with every mass set to 25 u, melted the middle of the stack at 5000 K, held it at 3200 K for 4.5 ps, cooled it to 1400 K in 9 ps and then to 100 K, and relaxed it. r²SCAN in VASP at 420 eV (PAW, Γ point, dipole correction) then relaxed it for up to 12 steps, towards 0.12 eV/Å. Atoms tagged 0 stayed where the potentials put them, and those tagged 2 moved as one body. A threshold shift is the vacuum step of a blank, which is the same stack with a layer of HfO₂, less this stack's. The learned potential is poor for open 4f shells, so it melted Lu in place of Yb, and only the DFT relaxation tells the two apart. There Yb is trivalent, with its 4f electrons held in the core, so their levels are left out of the gap. Our DFT code has no PAW file of Eu, Gd or Yb with 4f in the core, so VASP calculated these cells. The undoped ones are our DFT code's.", "check_against_measurements": "This method missed its check: for six elements, differences between mean shifts were 0.32 V off, where 0.25 was allowed and predicting no change gives 0.44. That supports a large change's direction, and not its size. The other quantities are unchecked. No measured shift was compared for Ba. No measured shift was compared for Yb.", "limits": "There is no silicon channel, gate metal or fixed charge, and the layer was put at the interface by hand. The potentials have no explicit long-range electrostatics. PET-MAD's energies favour large dipoles more than r²SCAN's do, so it probably exaggerates differences between layers. The slab's free faces can set its gap. The melt's height is fixed by an assumed volume for each oxide, which the added thickness mostly repeats.", "note": "This is one small glass. Its step scatters from glass to glass by 0.6 to 1.2 V, depending on the layer, so only the mean of many is a prediction. A state's shares are of its weight inside VASP's PAW spheres, and another division would give other shares.", "zero_of_the_shifts": "The blank only adds HfO₂ to HfO₂, which should shift nothing, yet its vacuum step lies 0.26 ± 0.05 V from that of the stack with no layer, for an unknown cause. So the zero of these shifts is unsure by about that much, and those from the blank were mostly more negative than the measured ones.", "threshold_shift_of_all_cells_V": {"mean": -1.179, "standard_error": 0.086, "cells": 127, "mean_from_the_stack_with_no_layer": -0.911}, "r2SCAN": {"vacuum_step_hafnia_less_silica_eV": -1.522, "slab_gap_eV": 4.247, "highest_filled_state_shares": {"Si": 0.01, "O": 0.94, "Hf": 0.0, "Ba": 0.01, "Yb": 0.05}, "lowest_empty_state_shares": {"Si": 0.0, "O": 0.15, "Hf": 0.85, "Ba": 0.0, "Yb": 0.0}, "threshold_shift_V": -0.39, "largest_force_left_eV_per_angstrom": 0.241, "dopants": {"Ba": {"effective_coordination_number": 5.17, "oxygen_bond_angstrom": 2.681, "share_of_its_oxygens_on_Si": 0.43, "share_of_its_oxygens_on_Hf": 0.52}, "Yb": {"effective_coordination_number": 3.96, "oxygen_bond_angstrom": 2.099, "share_of_its_oxygens_on_Si": 0.57, "share_of_its_oxygens_on_Hf": 0.29}}, "Si_O_Si_bridges": 44, "oxygens_on_one_Si": 8, "O_O_bonds": 0}, "structure_from_the_learned_potentials": {"cell_angstrom": [10.5, 10.5, 30.0], "elements": "Si Si O O O O Si Si O Si Si Si O O Si O O O O O Si Si Si O Si Si O O Si Si O Si O O O O O Si Si O O O O O O O O O O O Si O Si O O O Si O O O Si O O O O O O O O Si Si O O O O O O O O Hf Hf O Hf Hf O O Hf O O Hf Hf O O O Hf O O O O O O O Hf O O Hf Hf Hf Hf O O Hf Hf O O O Hf Hf O O O O O O Hf O O Hf Hf O O O O Hf O O Hf O O O Hf O Hf O O O O Ba Yb O O O Yb O Ba O Ba O Ba Ba Ba", "tags": "01010001011101111101010101100000111011110001101110110101101000011001101012222211222222211221121212121111111222211221222111212212121221111122111111111111111111111", "positions_angstrom": [[0.085, 1.847, 6.496], [0.99, 8.038, 9.431], [5.733, 1.923, 9.158], [0.145, 1.17, 14.726], [9.48, 2.924, 5.865], [9.494, 8.159, 6.436], [8.336, 3.964, 6.492], [0.313, 1.015, 13.146], [6.788, 7.422, 6.206], [3.548, 3.353, 11.508], [6.811, 1.643, 10.432], [3.972, 9.126, 14.096], [6.843, 3.628, 5.917], [2.624, 6.495, 11.871], [3.993, 7.42, 11.591], [4.584, 4.225, 12.419], [9.952, 10.228, 12.579], [1.119, 8.89, 10.81], [8.656, 5.58, 6.387], [7.645, 7.685, 13.087], [0.212, 9.227, 6.787], [0.373, 3.684, 11.567], [4.4, 2.756, 8.764], [0.138, 5.167, 12.217], [8.275, 7.118, 6.868], [8.798, 7.223, 9.945], [3.722, 8.71, 12.523], [4.267, 8.167, 5.425], [3.259, 9.254, 6.175], [3.869, 7.798, 8.543], [1.657, 8.867, 6.064], [5.261, 3.991, 6.178], [6.157, 3.027, 14.205], [7.81, 6.287, 10.817], [0.295, 7.658, 12.855], [4.216, 2.88, 5.553], [5.444, 8.602, 14.455], [3.224, 1.31, 13.295], [7.0, 6.508, 12.234], [3.71, 3.564, 9.942], [1.594, 2.156, 5.947], [10.28, 0.24, 6.3], [2.362, 7.375, 8.971], [4.445, 7.866, 10.066], [10.307, 2.451, 12.5], [8.092, 7.309, 8.488], [8.315, 1.712, 9.734], [3.909, 1.833, 11.919], [6.684, 2.956, 11.436], [3.715, 9.208, 7.745], [6.158, 3.706, 12.768], [9.025, 8.563, 10.872], [5.203, 6.975, 6.104], [7.092, 5.056, 12.997], [8.313, 3.641, 8.072], [4.303, 0.26, 13.94], [10.344, 8.842, 11.818], [0.012, 2.103, 8.098], [10.371, 6.844, 9.619], [4.516, 6.73, 7.544], [3.172, 1.799, 6.224], [5.078, 5.465, 5.478], [3.427, 1.845, 7.835], [1.982, 3.595, 11.735], [10.159, 3.578, 10.126], [3.462, 0.288, 5.668], [4.916, 3.97, 7.79], [1.836, 0.612, 12.791], [6.67, 0.33, 11.334], [9.313, 2.744, 8.966], [1.238, 6.294, 12.812], [0.502, 9.185, 8.406], [0.324, 0.883, 18.684], [4.299, 4.298, 22.763], [1.822, 2.542, 24.52], [4.631, 6.047, 24.574], [9.881, 2.54, 24.575], [1.823, 6.045, 24.521], [5.831, 2.227, 19.912], [9.337, 5.982, 18.871], [3.188, 9.544, 23.047], [7.071, 9.546, 24.519], [5.776, 7.793, 24.149], [0.525, 4.29, 24.15], [4.299, 0.795, 22.763], [1.771, 7.795, 22.562], [0.524, 7.791, 24.149], [8.04, 4.209, 18.85], [8.23, 2.506, 20.866], [0.527, 0.79, 24.15], [8.439, 9.543, 23.047], [7.663, 10.496, 14.837], [5.759, 9.761, 20.397], [9.551, 0.792, 22.762], [4.024, 2.81, 19.146], [7.022, 7.791, 22.562], [2.751, 7.874, 18.822], [1.822, 9.543, 24.52], [0.446, 9.576, 20.509], [7.073, 6.046, 24.522], [0.073, 4.314, 18.772], [2.916, 9.49, 20.948], [6.9, 4.118, 20.415], [4.072, 2.663, 17.217], [5.171, 4.633, 19.61], [1.459, 7.734, 20.466], [1.382, 4.342, 20.456], [3.188, 6.047, 23.048], [5.774, 0.793, 24.15], [4.63, 9.544, 24.574], [7.069, 2.543, 24.519], [4.16, 9.396, 19.203], [9.627, 9.493, 18.946], [9.882, 6.041, 24.572], [1.771, 4.294, 22.564], [5.319, 7.497, 19.396], [8.438, 2.541, 23.048], [8.439, 6.042, 23.047], [4.628, 2.547, 24.575], [8.277, 9.529, 20.91], [0.397, 2.538, 20.572], [4.318, 6.188, 17.023], [9.549, 4.289, 22.763], [7.817, 6.039, 20.754], [3.189, 2.546, 23.047], [7.021, 0.793, 22.563], [0.13, 7.649, 18.858], [5.774, 4.295, 24.151], [9.513, 2.572, 18.9], [7.019, 4.295, 22.564], [8.088, 7.946, 18.824], [1.771, 0.796, 22.562], [9.55, 7.792, 22.76], [6.951, 7.948, 20.452], [9.259, 6.062, 16.916], [2.862, 6.108, 20.88], [7.1, 0.755, 20.435], [2.916, 2.609, 20.917], [4.3, 7.796, 22.761], [9.881, 9.541, 24.574], [1.577, 0.828, 20.417], [0.245, 6.013, 20.684], [3.906, 6.083, 18.904], [4.886, 9.795, 17.454], [1.559, 5.83, 14.311], [2.684, 4.386, 18.881], [9.154, 2.502, 16.899], [1.149, 7.468, 16.381], [9.204, 0.576, 16.05], [3.139, 0.798, 19.069], [10.011, 9.439, 16.984], [2.762, 8.965, 15.107], [6.906, 9.655, 13.108], [8.191, 0.641, 18.742], [3.807, 4.565, 15.135], [5.386, 6.732, 12.062], [6.43, 7.747, 16.618], [2.894, 2.348, 14.449], [2.273, 0.763, 16.503], [9.265, 4.354, 15.074], [5.9, 1.352, 16.122]]}, "structure_after_r2SCAN": {"cell_angstrom": [10.5, 10.5, 30.0], "elements": "Si Si O O O O Si Si O Si Si Si O O Si O O O O O Si Si Si O Si Si O O Si Si O Si O O O O O Si Si O O O O O O O O O O O Si O Si O O O Si O O O Si O O O O O O O O Si Si O O O O O O O O Hf Hf O Hf Hf O O Hf O O Hf Hf O O O Hf O O O O O O O Hf O O Hf Hf Hf Hf O O Hf Hf O O O Hf Hf O O O O O O Hf O O Hf Hf O O O O Hf O O Hf O O O Hf O Hf O O O O Ba Yb O O O Yb O Ba O Ba O Ba Ba Ba", "tags": "01010001011101111101010101100000111011110001101110110101101000011001101012222211222222211221121212121111111222211221222111212212121221111122111111111111111111111", "positions_angstrom": [[0.085, 1.847, 6.496], [0.985, 8.035, 9.428], [5.733, 1.923, 9.158], [0.1, 1.174, 14.676], [9.48, 2.924, 5.865], [9.494, 8.159, 6.436], [8.336, 3.964, 6.492], [0.283, 1.027, 13.094], [6.788, 7.422, 6.206], [3.531, 3.355, 11.48], [6.812, 1.634, 10.414], [3.89, 9.129, 14.009], [6.843, 3.628, 5.917], [2.588, 6.492, 11.843], [3.966, 7.409, 11.556], [4.58, 4.181, 12.42], [9.91, 10.243, 12.548], [1.095, 8.893, 10.805], [8.656, 5.58, 6.387], [7.589, 7.682, 13.091], [0.212, 9.227, 6.787], [0.362, 3.704, 11.532], [4.4, 2.756, 8.764], [0.102, 5.186, 12.172], [8.275, 7.118, 6.868], [8.788, 7.211, 9.942], [3.674, 8.73, 12.429], [4.267, 8.167, 5.425], [3.259, 9.254, 6.175], [3.869, 7.798, 8.543], [1.657, 8.867, 6.064], [5.261, 3.991, 6.178], [6.203, 3.025, 14.208], [7.784, 6.289, 10.812], [0.263, 7.673, 12.851], [4.216, 2.88, 5.553], [5.346, 8.569, 14.364], [3.189, 1.302, 13.202], [6.961, 6.508, 12.218], [3.724, 3.6, 9.925], [1.594, 2.156, 5.947], [10.28, 0.24, 6.3], [2.362, 7.375, 8.971], [4.462, 7.848, 10.049], [10.295, 2.466, 12.455], [8.092, 7.309, 8.488], [8.321, 1.711, 9.736], [3.875, 1.814, 11.826], [6.696, 2.934, 11.44], [3.715, 9.208, 7.745], [6.156, 3.683, 12.761], [8.999, 8.557, 10.861], [5.203, 6.975, 6.104], [7.071, 5.053, 12.976], [8.313, 3.641, 8.072], [4.25, 0.258, 13.882], [10.313, 8.853, 11.802], [0.012, 2.103, 8.098], [10.366, 6.838, 9.62], [4.516, 6.73, 7.544], [3.172, 1.799, 6.224], [5.078, 5.465, 5.478], [3.427, 1.845, 7.835], [1.967, 3.619, 11.692], [10.143, 3.607, 10.1], [3.462, 0.288, 5.668], [4.916, 3.97, 7.79], [1.796, 0.604, 12.715], [6.644, 0.312, 11.296], [9.313, 2.744, 8.966], [1.199, 6.304, 12.775], [0.502, 9.185, 8.406], [0.133, 0.961, 18.513], [4.092, 4.37, 22.572], [1.615, 2.615, 24.33], [4.424, 6.12, 24.384], [9.674, 2.613, 24.384], [1.615, 6.118, 24.33], [5.7, 2.29, 19.645], [9.169, 6.054, 18.73], [2.981, 9.617, 22.857], [6.864, 9.619, 24.328], [5.569, 7.866, 23.958], [0.317, 4.362, 23.959], [4.091, 0.868, 22.573], [1.564, 7.868, 22.371], [0.316, 7.864, 23.958], [7.878, 4.292, 18.697], [8.049, 2.571, 20.686], [0.32, 0.863, 23.959], [8.232, 9.616, 22.856], [7.536, 10.456, 14.849], [5.612, 9.838, 20.207], [9.344, 0.864, 22.572], [3.859, 2.89, 18.995], [6.814, 7.864, 22.371], [2.597, 7.93, 18.652], [1.615, 9.615, 24.33], [0.295, 9.647, 20.328], [6.866, 6.119, 24.331], [-0.093, 4.392, 18.608], [2.747, 9.553, 20.772], [6.728, 4.185, 20.24], [3.953, 2.731, 17.08], [4.987, 4.691, 19.494], [1.3, 7.799, 20.287], [1.218, 4.419, 20.273], [2.98, 6.119, 22.857], [5.566, 0.866, 23.959], [4.423, 9.616, 24.383], [6.862, 2.615, 24.328], [3.998, 9.452, 19.054], [9.469, 9.54, 18.794], [9.674, 6.114, 24.381], [1.564, 4.366, 22.374], [5.143, 7.568, 19.286], [8.231, 2.613, 22.858], [8.231, 6.114, 22.856], [4.421, 2.62, 24.385], [8.108, 9.614, 20.739], [0.229, 2.617, 20.389], [4.282, 6.223, 16.912], [9.342, 4.362, 22.573], [7.643, 6.109, 20.589], [2.981, 2.619, 22.856], [6.814, 0.866, 22.372], [-0.035, 7.708, 18.715], [5.566, 4.368, 23.96], [9.348, 2.667, 18.736], [6.811, 4.368, 22.374], [7.937, 8.016, 18.686], [1.564, 0.869, 22.372], [9.342, 7.865, 22.569], [6.783, 8.028, 20.286], [9.063, 6.142, 16.79], [2.682, 6.177, 20.713], [6.942, 0.824, 20.243], [2.734, 2.69, 20.743], [4.093, 7.868, 22.57], [9.674, 9.614, 24.383], [1.393, 0.906, 20.229], [0.08, 6.078, 20.519], [3.763, 6.152, 18.747], [4.713, 9.882, 17.32], [1.499, 5.82, 14.272], [2.525, 4.469, 18.703], [8.966, 2.607, 16.767], [0.958, 7.523, 16.212], [9.107, 0.647, 15.976], [2.976, 0.871, 18.929], [9.885, 9.467, 16.861], [2.647, 8.966, 14.978], [6.814, 9.658, 13.081], [8.01, 0.675, 18.537], [3.734, 4.589, 15.054], [5.344, 6.701, 12.046], [6.371, 7.799, 16.477], [2.849, 2.371, 14.323], [2.251, 0.76, 16.344], [9.131, 4.415, 14.924], [5.934, 1.475, 16.227]]}, "run_times": ["melt and quench of 2 cells with the learned potential PET-MAD, 64 runs (161 atoms): 2,278 to 5,481 s each on 4 vCPUs (AMD EPYC, Intel Xeon).", "r²SCAN relaxation in VASP, 127 runs (161 atoms): 1,347 to 9,140 s each on 16 vCPUs (AMD EPYC, Intel Xeon).", "HSE06 single point in VASP, 4 runs (161 atoms): 1,898 to 2,344 s each on 16 vCPUs (AMD EPYC)."]}